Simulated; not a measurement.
{"formula": "ScMo3Fe8", "space_group": "P3m1", "property": "relaxed structure and formation energy", "method": {"name": "r²SCAN", "program": "dft", "known_error": "On magnetic metals in our tests, it missed measured formation enthalpies by 0.08 eV per atom and volumes by 2% on average. Its competing phases and elements may have used any of our builds. Put on one zero, their energies agreed within 0.13 meV per atom in nine of ten, but about one magnetic run in fifty ended in another state."}, "notes": ["A learned potential took the relaxation's first steps, and DFT finished it. No distortion of lower symmetry was looked for, except any that an order of spins or orbitals brings, so the crystal may be unstable against one.", "The hull is built from a list of measured and predicted phases of these elements, in the same method. Most of those were relaxed by a learned potential and then loosely by DFT, which in a few left the potential's cell as it was.", "In our tests the cohesive energies of 22 transition metals missed by 0.4 eV per atom on average, and a compound carries its elements' errors in proportion.", "The states at the Fermi level are averaged over about 0.1 eV.", "A label such as Mo1 counts that element's sites, in the structure's order.", "The formation energy is relative to hcp Sc (ferromagnetic in r²SCAN, unlike the real metal; the moments lower that metal by about 40 meV per Sc atom), bcc Mo and ferromagnetic bcc Fe.", "Our list of phases has no other structure of this formula, so none was compared.", "r²SCAN puts the magnetic metals Cr, Fe and Co too low in energy beside many of their compounds, so one that has been made can seem unstable, most of all where that element is among its competing phases. In our tests, the formation energies of CoSb, Co₂P, Zr₂Co, HfCo₂, FeGe, FeSi and Cr₃Si lay about 0.1 to 0.2 eV per atom above measured ones, but those of Pt's alloys with Cr or Fe (CrPt₃, FePt, FePt₃ and Fe₃Pt) lay about as far below.", "r²SCAN can give a metal moments that are too large, or that the real one lacks, and can choose the wrong order."], "structure": {"cell": {"a": 4.843, "c": 7.887}, "sites": [["Sc", "1a", 0, 0, 0], ["Mo", "1a", 0, 0, 0.3899], ["Mo", "1b", "1/3", "2/3", 0.4971], ["Mo", "1b", "1/3", "2/3", 0.8647], ["Fe", "1c", "2/3", "1/3", 0.4357], ["Fe", "1c", "2/3", "1/3", 0.9355], ["Fe", "3d", 0.4977, 0.5023, 0.1883], ["Fe", "3d", 0.8358, 0.1642, 0.685]], "relaxed_in": "r²SCAN", "before_relaxation": {"source": "a calculated one from the Alexandria database", "space_group": "P3m1", "cell": {"a": 4.738, "c": 7.834}, "sites": [["Sc", "1a", 0, 0, 0], ["Mo", "1a", 0, 0, 0.3818], ["Mo", "1b", "1/3", "2/3", 0.4946], ["Mo", "1b", "1/3", "2/3", 0.851], ["Fe", "1c", "2/3", "1/3", 0.4371], ["Fe", "1c", "2/3", "1/3", 0.9362], ["Fe", "3d", 0.4965, 0.5035, 0.1873], ["Fe", "3d", 0.8353, 0.1647, 0.6844]]}}, "values": {"formation_energy_eV_per_atom": 0.096, "energy_above_hull_meV_per_atom": 138, "cohesive_energy_eV_per_atom": 4.76, "band_gap_eV": 0.0, "states_at_fermi_level_per_eV_per_atom": 0.77, "unenhanced_sommerfeld_coefficient_mJ_per_K2_per_mol_of_atoms": 1.82, "density_g_per_cm3": 8.08, "volume_Å3_per_atom": 13.35, "magnetic_order": "ferromagnetic", "kind_of_order_is_decided_in_this_method": true, "net_moment_μB_per_formula_unit": 18.88, "dimensions_of_bonding": 3, "is_polar": true, "nearest_neighbours_Å": {"Fe–Fe": 2.39, "Mo–Fe": 2.7, "Sc–Fe": 2.84}, "neighbours": {"Sc": "12 Fe at 2.84 Å and 4 Mo (3 at 2.99 and 1 at 3.08 Å)", "Mo1": "12 Fe (3 at 2.70, 3 at 2.82 and 6 at 2.90 Å), 3 Mo at 2.92 Å and 1 Sc at 3.08 Å", "Mo2": "12 Fe (3 at 2.80 and 9 at 2.84 Å) and 4 Mo (1 at 2.90 and 3 at 2.92 Å)", "Mo3": "12 Fe (6 at 2.81, 3 at 2.85 and 3 at 2.90 Å), 1 Mo at 2.90 Å and 3 Sc at 2.99 Å", "Fe1": "6 Fe (3 at 2.41 and 3 at 2.42 Å) and 6 Mo (3 at 2.82 and 3 at 2.84 Å) [icosahedron]", "Fe2": "6 Fe (3 at 2.43 and 3 at 2.45 Å), 3 Sc at 2.84 Å and 3 Mo at 2.85 Å [icosahedron]", "Fe3": "6 Fe (2 at 2.39, 1 at 2.41 and 3 at 2.45 Å), 4 Mo (1 at 2.80 and 3 at 2.90 Å) and 2 Sc at 2.84 Å [icosahedron]", "Fe4": "6 Fe at 2.39 to 2.46 Å, 5 Mo (1 at 2.70, 2 at 2.81 and 2 at 2.84 Å) and 1 Sc at 2.84 Å [icosahedron]"}, "lowest_mixture_of_other_formulas": [{"formula": "Sc6Fe23", "space_group": "Fm-3m", "share_of_atoms": 0.403, "formation_energy_eV_per_atom": -0.105, "structure_is_by_analogy": true}, {"formula": "Fe", "share_of_atoms": 0.347}, {"formula": "Mo", "share_of_atoms": 0.25}], "energy_above_that_mixture_meV_per_atom": 138}, "run_times": {"relaxation_and_ground_state": ["The learned potential PET-OMat, first guess at the structure, which DFT may not use (12 atoms): 9 s on 4 vCPUs (AMD EPYC).", "r²SCAN single point, 2 runs (12 atoms, spin-polarised): 73 s (75 k-points) and 2.5 min (243 k-points, light settings) on 4 vCPUs (Intel Xeon).", "r²SCAN relaxation, 4 runs (spin-polarised): from 36 s (24 atoms, 144 k-points, 6 steps) to 70 s (12 atoms, 288 k-points, 8 steps) on 16 vCPUs (Intel Xeon), summing to 3.2 min.", "r²SCAN single point, 10 runs (12 atoms, light settings): from 28 s (243 k-points) to 5.4 min (243 k-points, spin-polarised) on 4 vCPUs (Intel Xeon), summing to 13 min.", "r²SCAN single point, 14 runs (spin-polarised): from 22 s to 1.8 min (both of those: 24 atoms, 144 k-points, light settings) on 16 vCPUs (Intel Xeon), summing to 9.4 min.", "r²SCAN single point with band energies (12 atoms, 800 k-points, bands at 190 k-points, spin-polarised): 63 s on 16 vCPUs (Intel Xeon).", "Together these used 4.8 vCPU-hours."]}}